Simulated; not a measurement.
{"step": "Al(CH3CH(CH2)CH3)2Cl* → Al(CH3CH(CH2)CH3)Cl* + CH3CH(CH2)CH3*", "abbreviations": {"CH3CH(CH2)CH3": "isobutyl, C4H9"}, "face": "CoAl(110)", "about": "Part of a network of reactions for the thermal atomic layer deposition of CoAl on itself. The slab was cut from the crystal at rev-vdW-DF2's lattice (a = 2.839 Å), and is 6.2 Å thick, with its lowest 50% of atoms held and Al and Co outermost. It's the face that NiAl and RhAl have lowest in rev-vdW-DF2, and its surface energy is 5% above that of CoAl's own lowest, (210), at the middle of the film's range of chemical potentials. In rev-vdW-DF2's tests of this slab with Cl, CO and an adatom, a finer k-mesh than the energies' moved an energy of adsorption by up to 0.02 eV (0.8%), a wider cell (where the site was the same) by 0.006 eV (0.3%), and more held layers by 0.04 eV (1.9%), where the percentages are of those energies' mean size. The clean slab has no moment in rev-vdW-DF2, but r²SCAN+rVV10 has a magnetic state that is 41 meV an atom lower, which isn't used.", "method": "Plane-wave PAW DFT in our DFT code. rev-vdW-DF2 made the structures and vibrations, from starts that learned potentials proposed, and r²SCAN+rVV10, optB88-vdW and RPBE are single points on those structures. optB88-vdW is close kin to rev-vdW-DF2, so their agreement shows little, and RPBE has no dispersion, so it binds large fragments too weakly. A star marks what is adsorbed. Each fragment is alone in its cell on a clean face, where a film that grows is crowded and rough. Energies are electronic, with no zero-point energy unless they say so. The slab is Al56Co56, with its lowest 56 atoms held, in a cell of 1.60 nm² by 25 Å, with a dipole correction. Its k-mesh is 2×2 shifted for structures and 2×2 shifted for energies, which are extrapolated from a Gaussian smearing of 0.2 eV. Each energy had a search for lower electronic states. rev-vdW-DF2's also tested for a magnet, and the other methods have spin only where it found one. Wavenumbers are with the slab held still, so by the reduced mass the stretch of a bond to one of its atoms is too low, by up to about half where that atom is much the lighter. Reactants and products are each at their lowest found, and apart, from runs that aren't among those timed here. Free molecules and solids were relaxed in rev-vdW-DF2 too, in cells and meshes of their own, and each method has one cutoff for them and the slab. Atoms count as bonded within 1.22 times the sum of their covalent radii plus 0.1 Å, and hollows of different stacking aren't told apart.", "search": "The learned potential PET-MAD began 18 scans and 40 guesses with the bonds half made, and refined the lowest, which it also tried at 24 other places. Another learned potential climbed from 32 copies of the lowest tops. DFT tried 4 of the lowest paths, and a lower one may exist. Moves between sites and conformers are taken to be faster than the step. One calculator jumped between all these structures, which is the likely cause of any warning on its trajectory's energy.", "known_errors": ["Against 15 barriers of small molecules on Ru, Rh, Ir and NiAl, derived from measurements (three are those of functionals that match molecular beams, one of them RPBE), the mean absolute error was 0.41 eV (46% of the mean size) in rev-vdW-DF2, 0.50 (55%) in r²SCAN+rVV10, 0.35 (39%) in optB88-vdW and 0.16 (18%) in RPBE. On average rev-vdW-DF2 put the 7 from the gas 0.56 eV (77%) too low, the 5 splittings on the surface 0.29 eV (31%) too low and the 3 recombinations 0.28 eV (22%) too high. In rev-vdW-DF2, 29 differences between them of over 0.2 eV (0.87 on average) were 58% off, and 86% had the right sign. So rev-vdW-DF2 missed our pass mark (0.2 eV and 25%, with differences under 50% off and 85% right in sign). RPBE met it. Trends between faces are barely tested. No measured case had a halogen, a precursor or a large ligand, or was on Mo or a silicide.", "In all 26 whole reactions that were checked against tabulated enthalpies (of metal halides, carbonyls and RuO₄), all four methods put the way from the gaseous precursor to the film too far uphill, by a mean 1.6 to 1.9 eV a molecule (47% to 57% of the mean size). Their spread doesn't show this error, and how it's shared among the steps is unknown.", "A random 162 steps were searched again on PET-MAD alone, about three times as hard and from another seed. In rev-vdW-DF2 its top was over 0.1 eV lower (about 14% of a typical barrier) in 24, and that much higher in 11. Only 10 of the lower ones were converged saddles that lead to the products, and those were at most 0.5 eV lower.", "As a test of the program alone, VASP made r²SCAN+rVV10 single points on the same structures for 1099 steps of smaller fragments without spin. Its barriers differed from our DFT code's by a mean 0.004 eV (0.6% of their mean size), and by at most 0.03."], "outcome": "On the lowest proposed path DFT found no saddle, and its start relaxed straight to the products. The top is no stationary point: DFT relaxed it with its reacting coordinates held where PET-MAD's path was highest, and with springs on any other bond within the adsorbate that was about to part.", "top_above_the_reactants_eV": {"r²SCAN+rVV10": 0.01, "optB88-vdW": 0.12, "RPBE": -0.02}, "top_above_the_free_molecule_eV": {"rev-vdW-DF2": -2.04, "r²SCAN+rVV10": -2.31, "optB88-vdW": -2.0, "RPBE": -0.22, "range": "2.09 eV, 127% of their mean size (0.31 eV without RPBE)", "signs": "agree"}, "reaction_energy_eV": {"rev-vdW-DF2": -0.4, "r²SCAN+rVV10": -0.58, "optB88-vdW": -0.26, "RPBE": -0.54, "range": "0.32 eV, 72% of their mean size (0.32 eV without RPBE)", "signs": "agree"}, "rates": {"about": "By transition-state theory, at kT/h over the highest in free energy of the top and the two sides, with no tunnelling, diffusion or count of equivalent paths. Where two fragments meet, a constant is per site, and is to be multiplied by both coverages. The adsorbate's atoms vibrate harmonically on a rigid slab, with imaginary modes and those under 50 cm⁻¹ raised to that, which understates the entropy of what is loosely bound.", "°C": [200, 300, 400], "forward": {"rev-vdW-DF2_zero_point_change_to_the_top_eV": 0.01, "rev-vdW-DF2_prefactor_over_the_top_at_300_°C_per_s": "5.7e+12", "log10_rate_constant_per_s": {"rev-vdW-DF2": [12.2, 12.3, 12.4], "r²SCAN+rVV10": [12.6, 12.6, 12.7], "optB88-vdW": [11.4, 11.6, 11.8], "RPBE": [12.9, 12.9, 12.9], "range": [1.5, 1.3, 1.1], "range_without_RPBE": [1.2, 1.0, 0.9]}}, "backward": {"rev-vdW-DF2_zero_point_change_to_the_top_eV": 0.01, "rev-vdW-DF2_prefactor_over_the_top_at_300_°C_per_s": "2.0e+12", "log10_rate_constant_per_s": {"rev-vdW-DF2": [7.5, 8.3, 8.9], "r²SCAN+rVV10": [5.9, 7.0, 7.8], "optB88-vdW": [8.1, 8.8, 9.3], "RPBE": [6.7, 7.7, 8.3], "range": [2.2, 1.8, 1.5], "range_without_RPBE": [2.2, 1.8, 1.5]}}, "from_the_gas": {"about": "Of an ideal gas that is trapped at every collision, and then either leaves or takes this step, on 15 sites a nm².", "collisions_per_site_and_s_at_10_Pa": [6100.0, 5500.0, 5100.0], "log10_chance_per_collision": {"rev-vdW-DF2": [0.0, 0.0, 0.0], "r²SCAN+rVV10": [0.0, 0.0, 0.0], "optB88-vdW": [0.0, 0.0, 0.0], "RPBE": [-3.7, -4.1, -4.3], "range": [3.7, 4.1, 4.3], "range_without_RPBE": [0.0, 0.0, 0.0]}}}, "in_rev-vdW-DF2": {"apart": {"Al(CH3CH(CH2)CH3)2Cl*": "Al to 1 Al and 2 Co; Cl to 1 Co", "Al(CH3CH(CH2)CH3)Cl*": "Al to 2 Al and 1 Co; Cl to 1 Co", "CH3CH(CH2)CH3*": "C to 1 Al and 2 Co"}, "along_the_path": {"top": {"eV_against_the_top_on_the_structures_mesh": 0.0, "parting_Al1–C15_Å": 3.05, "bonded": "Al to 2 Al and 2 Co; C to 1 Al and 1 Co; H to 1 Co; Cl to 1 Al"}, "after": {"eV_against_the_top_on_the_structures_mesh": -0.23, "parting_Al1–C15_Å": 3.97, "bonded": "Al to 2 Al and 1 Co; C to 1 Al and 2 Co; H to 1 Co (×2); C to 1 Co"}}, "at_the_top": {"bonds_to_the_slab_Å": {"Al1–Co(s)": [2.3, 2.92], "Al1–Al(s)": [2.85, 2.98], "C15–Co(s)": [2.11], "C15–Al(s)": [2.47], "H19–Co(s)": [1.72], "Cl28–Al(s)": [2.83]}, "own_bonds_Å": {"Al1–C2": 1.99, "C2–C5": 1.54, "C5–C7": 1.53, "C5–C11": 1.53, "C15–C18": 1.54, "C18–H19": 1.17, "C18–C20": 1.53, "C18–C24": 1.53, "Al1–Cl28": 2.24}, "bader_charge_e": -0.0, "bader_charges_e": {"Al1": 1.95, "C2": -0.67, "C5": 0.08, "C7": 0.03, "C11": 0.01, "C15": -0.35, "C18": 0.03, "C20": 0.02, "C24": 0.02, "Cl28": -0.82}, "work_function_eV": {"clean": 5.01, "with_it": 4.67}, "d_band_centre_of_the_bonded_atoms_when_clean_eV": -0.72, "largest_move_of_a_slab_atom_Å": 0.23, "wavenumbers_cm-1": "23 25 39 50 55 68 71 80 99 104 138 145 173 186 206 234 241 249 267 304 345 353 368 389 400 418 494 540 629 659 796 797 837 897 921 929 937 937 986 1023 1038 1048 1092 1138 1153 1155 1164 1179 1227 1294 1296 1346 1347 1355 1365 1370 1384 1414 1423 1426 1433 1438 1439 1447 1451 1467 2215 2795 2817 2842 2893 2905 2905 2917 2925 2937 2965 2967 2984 2986 2992 2997 2997 3001", "structure_Å": "Al1 0.00 0.00 1.97; C2 -0.82 1.07 3.43; H3 -1.89 1.21 3.21; H4 -0.76 0.50 4.38; C5 -0.14 2.44 3.61; H6 -0.17 2.97 2.64; C7 -0.90 3.32 4.61; H8 -1.94 3.47 4.29; H9 -0.43 4.31 4.71; H10 -0.92 2.85 5.61; C11 1.33 2.29 4.02; H12 1.81 3.27 4.14; H13 1.41 1.74 4.97; H14 1.91 1.73 3.26; C15 -2.19 -2.11 1.86; H16 -1.86 -1.28 2.51; H17 -1.49 -2.93 2.15; C18 -3.59 -2.51 2.38; H19 -4.37 -2.83 1.57; C20 -4.28 -1.36 3.12; H21 -3.73 -1.15 4.05; H22 -5.32 -1.60 3.37; H23 -4.29 -0.42 2.53; C24 -3.53 -3.75 3.27; H25 -4.54 -4.06 3.61; H26 -2.92 -3.53 4.16; H27 -3.07 -4.61 2.75; Cl28 1.03 -1.81 2.80; Al(s) -1.73 1.34 -0.05; Al(s) 0.63 -1.96 0.00; Co(s) -1.81 -1.18 0.01; Co(s) 0.59 0.51 -0.19; Al(s) -1.67 -3.61 -0.03; Co(s) -4.04 -2.74 -0.11"}}, "notes": ["Whatever has over nine atoms other than H is in a wider cell than the rest. Each energy is taken against its own cell's clean slab.", "Another path has a saddle in rev-vdW-DF2, at +0.31 eV from this top.", "No barrier was sought between the gas and its adsorbed state."], "run_times": ["a search for a fragment's poses with the learned potential PET-MAD (140 atoms): 1,651 s on 16 vCPUs (Intel Xeon).", "a search for a step's saddles with the learned potential PET-MAD (140 atoms): 2,120 s on 16 vCPUs (AMD EPYC).", "rev-vdW-DF2 search for a saddle and its ends in our DFT code, with the learned potential PET-MAD choosing the steps, 2 runs (140 atoms): 1,354 to 1,881 s each on 16 vCPUs (AMD EPYC, Intel Xeon).", "rev-vdW-DF2 relaxation of a slab in our DFT code (112 atoms): 90 s on 16 vCPUs (AMD EPYC).", "rev-vdW-DF2 single point on a slab in our DFT code, with a search for lower electronic states, 3 runs (112 to 140 atoms): 39 to 3,922 s each on 16 vCPUs (AMD EPYC, Intel Xeon).", "r²SCAN+rVV10 single point on a slab in our DFT code, with a search for lower electronic states, 2 runs (112 to 140 atoms): 167 to 229 s each on 16 vCPUs (AMD EPYC).", "optB88-vdW single point on a slab in our DFT code, with a search for lower electronic states, 2 runs (112 to 140 atoms): 59 to 80 s each on 16 vCPUs (AMD EPYC, Intel Xeon).", "RPBE single point on a slab in our DFT code, with a search for lower electronic states, 2 runs (112 to 140 atoms): 37 to 56 s each on 16 vCPUs (AMD EPYC, Intel Xeon).", "searches for saddles and their ends with a learned potential, and not DFT (140 atoms): 35 s on one shared H100.", "rev-vdW-DF2 force constants of an adsorbate by finite differences in our DFT code, 5 runs (140 atoms): 904 to 3,186 s each on 16 vCPUs (AMD EPYC, Intel Xeon)."]}